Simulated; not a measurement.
{"molecule": "BiMe", "what": "The cross section and rate for the ionisation of methylbismuth by electrons, with its polarisability, in the gas", "formula": "CH3Bi", "ligands": {"Me": "methyl"}, "about": "Each species is calculated as one molecule in vacuum, in its lowest form found. Molecules are chosen to fill series, and some have never been made.", "series": ["The ions of MMe, in the gas", "The ions of BiX, in the gas", "The ions of BiMeₙ, in the gas"], "method": {"structure": "The lowest form found of the neutral, a triplet, from starts that the learned potential OrbMol-v2 proposed. It was relaxed in ωB97X-D3(BJ), in PySCF.", "cross_section": "The binary-encounter-Bethe (BEB) model of Kim and Rudd (Phys. Rev. A 50, 3954), a formula with no fitted constant, on the binding and kinetic energies of Hartree–Fock orbitals from PySCF 2.15.1. Those are in def2-TZVP. The level with the largest share (93%) of the orbital that ωB97X-D3(BJ)'s ion lacks is moved to ωB97M-V's vertical ionisation energy, as is any that lies above that, and the others keep Hartree–Fock's energies, which are often too deep. The rates depend strongly on those levels, so they're rougher than the peak. It's the total over all the ions that a collision gives, but leaves out excitation followed by autoionisation. Orbitals of like energies are listed together. Atoms beyond Ne have that basis uncontracted, and SBKJC core potentials, after Huo and Kim (Chem. Phys. Lett. 319, 576). Ionisation from those cores is left out.", "on_G₀W₀'s_levels": "The same sum, on ωB97X-D3(BJ)'s orbitals in that basis, with their binding energies from PySCF's G₀W₀ (density-fitted, by analytic continuation), and with no level moved. Each estimates a band of the photoelectron spectrum, without spin–orbit coupling, though beyond about 20 eV a real band often breaks up into satellites. Levels that DFT puts deeper than 40 eV only keep DFT's energies, and are marked so. A level's make-up is Löwdin's, in the free atoms' orbitals. Each spin has levels of its own, which only roughly stand for the ion's multiplets.", "dipole_and_polarisability": "ωB97M-V without its VV10 term, in PySCF, with all electrons in x2c-TZVPPall and diffuse functions. The polarisability is the electronic part alone, from the dipole in small static fields."}, "checks_against_measurements": ["On 13 measured peak cross sections of main-group molecules (etchants, CO2 and halides of Si, Ga, Ge and Sn), BEB on Hartree–Fock's levels is off by a mean of 1.54 Å² (20.6%), and it misses the limits that were set beforehand (20% in values, 50% in their differences, and 85% of those with the right sign). Its mean signed error is -9.8%, and its largest is 3.71 Å². Its differences between related molecules are 38% off, and 10 of the 11 that are clearly not zero have the right sign. On those 13, BEB on G₀W₀'s levels is off by 22.7%, and misses the limits too. On 7 more (alcohols, oxides of nitrogen and C2H2), which are too few to judge, the two are off by 12.5% and 20.6%, or 16.1% and 19.5% with a rough value for SiMe4.", "The rates, and the cross sections away from the peak, aren't checked.", "On 240 measured photoelectron bands up to 20 eV, of 50 small closed-shell molecules with no metal (matched in order), G₀W₀ is off by a mean of 0.24 eV (1.6%) and at most 1.0 eV, which passes the limit of 3% that was set beforehand. On 58 measured first bands of closed shells, many with heavy atoms, G₀W₀ is off by a mean of 0.15 eV (1.3%) and at most 0.5 eV, which passes the limit of 3% that was set beforehand. Radicals' aren't checked.", "On 16 measured polarisabilities (of hydrides, halides, three metallocenes and OsO4), ωB97M-V is off by a mean of 0.31 Å³ (3.6%), which passes the limit of 6% that was set beforehand, as do its trends. It had no case like this one, so this counts as unchecked."], "vertical_ionisation_energy_eV": {"ωB97M-V": 7.45, "PBE0-D3(BJ)": 7.53, "r²SCAN-D4": 7.63, "B2GP-PLYP-D3(BJ)": 7.46, "CCSD(T)": 7.49}, "Hartree–Fock_orbitals_[binding_eV,kinetic_eV,electrons]": [[8.2, 10.0, 2, "moved to the ionisation energy"], [9.8, 20.6, 1], [10.1, 19.7, 1], [15.1, 25.4, 4], [17.0, 12.2, 1], [20.3, 12.4, 1], [25.4, 30.7, 2], [305.3, 436.0, 2]], "BEB_cross_section_Å²": {"8 eV": 0.27, "10 eV": 1.26, "12 eV": 2.39, "15 eV": 3.71, "20 eV": 5.66, "30 eV": 7.83, "50 eV": 8.89, "70 eV": 8.65, "100 eV": 7.85, "200 eV": 5.67, "500 eV": 3.11, "1000 eV": 1.83}, "its_peak": {"eV": 52, "Å²": 8.9}, "BEB_rate_coefficient_for_Maxwellian_electrons_m³_per_s": {"kT = 2 eV": {"value": 1.3e-15, "with_the_methods'_highest_and_lowest_ionisation_energies": [1.2e-15, 1.3e-15]}, "kT = 3 eV": {"value": 6.3e-15, "with_the_methods'_highest_and_lowest_ionisation_energies": [5.8e-15, 6.3e-15]}, "kT = 5 eV": {"value": 2.6e-14, "with_the_methods'_highest_and_lowest_ionisation_energies": [2.5e-14, 2.6e-14]}, "kT = 10 eV": {"value": 9.2e-14, "with_the_methods'_highest_and_lowest_ionisation_energies": [8.9e-14, 9.2e-14]}}, "on_G₀W₀'s_levels": {"G₀W₀_levels_[binding_eV,kinetic_eV,electrons,make-up]": [[8.0, 10.3, 2, "97% Bi 6p"], [9.7, 21.5, 1, "47% C 2p, 35% Bi 6p"], [10.1, 21.2, 1, "49% C 2p, 37% Bi 6p"], [14.2, 25.7, 4, "58% C 2p, 37% H 1s"], [16.5, 12.6, 1, "76% Bi 6s"], [18.4, 14.2, 1, "73% Bi 6s"], [22.2, 30.2, 2, "49% C 2s, 36% H 1s"], [279.3, 435.6, 2, "99% C 1s", "DFT's"]], "BEB_cross_section_Å²": {"10 eV": 0.834, "12 eV": 1.88, "15 eV": 3.24, "20 eV": 5.3, "30 eV": 7.67, "50 eV": 8.88, "70 eV": 8.69, "100 eV": 7.93, "200 eV": 5.76, "500 eV": 3.16, "1000 eV": 1.87}, "its_peak": {"eV": 54, "Å²": 8.9}, "BEB_rate_coefficient_for_Maxwellian_electrons_m³_per_s": {"kT = 2 eV": 9.3e-16, "kT = 3 eV": 5e-15, "kT = 5 eV": 2.3e-14, "kT = 10 eV": 8.6e-14}, "agreement": "Its first level, at 8.00 eV, is 1% above ωB97M-V's vertical ionisation energy without its spin–orbit shift. Its peak is within 1% of that on Hartree–Fock's levels, and its rate at kT = 3 eV is 21% below theirs."}, "in_ωB97M-V": {"dipole_moment_D": 0.2, "mean_polarisability_Å³": 9.67}, "atoms_in_ωB97X-D3(BJ)_Å": "Bi 0.000 0.000 0.000; C 2.058 -0.418 0.788; H 2.513 -1.226 0.214; H 1.996 -0.710 1.837; H 2.673 0.479 0.699", "run_times": ["ωB97X-D3(BJ) relaxations of a neutral species, with its vibrations, and its single points in four functionals and with spin–orbit coupling, and its ions at that structure, its Hartree–Fock orbitals and its dipole in small fields, in PySCF (5 atoms): 262 s on 4 vCPUs (AMD EPYC).", "ωB97X-D3(BJ) single points of a neutral and its cation, with the neutral's Hartree–Fock orbitals and G0W0 levels, in PySCF (5 atoms): 20 s on 4 vCPUs (AMD EPYC)."]}